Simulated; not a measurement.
{"formula": "Ba3Zn8Ga3", "space_group": "C2/m", "property": "electric field gradients and quadrupole couplings", "method": {"name": "r²SCAN", "program": "dft", "known_error": "In our tests on 74 crystals, 83 quadrupole couplings of various elements lay typically 10% from the measured ones, and within 25% four times in five, though small ones can be far off."}, "notes": ["The gradients are for atoms at rest. Vzz is the tensor's principal value of largest size. A coupling is the size of eQVzz/h, for the isotope's tabulated quadrupole moment Q (Stone, IAEA, INDC(NDS)-0833, 2021). A site's number counts its element's sites in the structure's order."], "caution": "Some of these results are doubtful; see the notes after them.", "values": {"sites": {"Ba1": {"Vzz_1e21_V_per_m2": -12.9, "asymmetry": 0.88, "isotope": "137Ba", "quadrupole_coupling_size_MHz": 73.8, "highest_NQR_line_MHz": 41.4}, "Ba2": {"Vzz_1e21_V_per_m2": 13.1, "asymmetry": 0.04, "isotope": "137Ba", "quadrupole_coupling_size_MHz": 74.9, "highest_NQR_line_MHz": 37.5}, "Zn1": {"Vzz_1e21_V_per_m2": 2.63, "asymmetry": 0.5, "isotope": "67Zn", "quadrupole_coupling_size_MHz": 7.77, "highest_NQR_line_MHz": 2.23}, "Zn2": {"Vzz_1e21_V_per_m2": 2.82, "asymmetry": 0.62, "isotope": "67Zn", "quadrupole_coupling_size_MHz": 8.33, "highest_NQR_line_MHz": 2.35}, "Zn3": {"Vzz_1e21_V_per_m2": 5.5, "asymmetry": 0.71, "isotope": "67Zn", "quadrupole_coupling_size_MHz": 16.2, "highest_NQR_line_MHz": 4.5}, "Zn4": {"Vzz_1e21_V_per_m2": 6.9, "asymmetry": 0.09, "isotope": "67Zn", "quadrupole_coupling_size_MHz": 20.3, "highest_NQR_line_MHz": 6.1}, "Ga1": {"Vzz_1e21_V_per_m2": -8.23, "asymmetry": 0.82, "Vzz_axis": "at 55° to its shortest bond (to Zn)", "isotope": "69Ga", "quadrupole_coupling_size_MHz": 34.0, "highest_NQR_line_MHz": 18.8}, "Ga2": {"Vzz_1e21_V_per_m2": -4.84, "asymmetry": 0.08, "Vzz_axis": "at 15° to its shortest bond (to Zn)", "isotope": "69Ga", "quadrupole_coupling_size_MHz": 20.0, "highest_NQR_line_MHz": 10.0}}}, "structure": {"cell": {"a": 16.811, "b": 4.352, "c": 11.479, "beta": 131.29}, "sites": [["Ba", "2a", 0, 0, 0], ["Ba", "4i", 0.2933, 0, 0.2932], ["Zn", "4i", 0.1048, 0, 0.3996], ["Zn", "4i", 0.1122, 0, 0.8213], ["Zn", "4i", 0.3098, 0, 0.6021], ["Zn", "4i", 0.4989, 0, 0.2828], ["Ga", "2c", 0, 0, 0.5], ["Ga", "4i", 0.3193, 0, 1.0014]], "relaxed_in": "r²SCAN", "starting_structure": "a calculated one from the Alexandria database"}, "ground_state": {"method": "r²SCAN", "program": "dft", "energy_above_hull_meV_per_atom": 91, "magnetic_order": "none"}, "notes_on_the_results": {"notes": ["By Löwdin's projections, Ga1's p orbital along the axis of Vzz holds 0.97 electrons, and the two across it 0.89 each on average; Ga2's p orbital along the axis of Vzz holds 1.02 electrons, and the two across it 0.83 each on average. These counts move charge from anions to cations, so they compare only between sites with like neighbours, and to about 0.03 electron. In our tests an imbalance of under 0.2 electron followed the gradient poorly.", "At Ba1, Ba2, Zn1, Zn2, Zn3 and Zn4, a coarser mesh of k-points may change the gradient by up to a quarter, or by 0.04 × 10²¹ V/m² where it is small.", "Where the asymmetry is near 1, Vzz's sign and axis say little."]}, "run_times": {"this_property": ["r²SCAN single point with electric field gradients, 2 runs (14 atoms): 38 s (648 k-points) and 38 s (288 k-points) on 16 vCPUs.", "r²SCAN single point (14 atoms, 288 k-points): 27 s on 16 vCPUs (AMD EPYC).", "Together these used 27 vCPU-minutes."]}}